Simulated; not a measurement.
{"series": "A free film of Hf0.5Zr0.5O2 with faces that come from the fluorite cube's {100}, 4 layers of cations thick, with its lattice free, bare", "what_changes": "the phase and its face", "about": "These values are gathered from the members' own records, and the series may have further members that aren't given here. A pair of members is compared in the methods that have both. The methods disagree on it if two put it in opposite orders, each by more than any stated margin, and it's otherwise too close to tell if one is within that margin. Signs are counted likewise. A percentage is null where the mean size is within the margin. Agreement between methods doesn't show that they're right.", "quantities": [{"quantity": "the mean surface energy of its two faces, in J/m²", "methods_and_checks": ["Single points, in VASP unless another code is named, on r²SCAN+rVV10 structures that the learned potential PET-MAD searched, at 0 K with static nuclei. One-shot HSE06 is HSE06's energy and levels on r²SCAN+rVV10's orbitals, without self-consistency. r²SCAN+rVV10's bare surface energies, as means over Wulff shapes, against 17 measured on oxides, nearly all by calorimetry on powders: 28% off on average (our mark is 25%), and 7 are too large in size; the changes between them are 79% off (mark 50%), and 37 of 49 go the right way. This missed our marks. The measurements disagree too: monoclinic ZrO2 has 3.45 J/m² by its heat of solution (Radha et al., 2009), and 1.93 by that of adsorbing water (Drazin and Castro, 2015). r²SCAN+rVV10's shifts of the outer atoms, against 18 from diffraction on TiO2, Al2O3, MgO and ZnO: 64% off on average (our mark is 40%), and 12 are too large in size; 16 of 18 have the right sign. This missed our marks. A search with twice the effort, from another seed, found a lower form, by over 0.02 J/m², in 0 of 40 bare films that keep their phase. The largest gain was 0.00 J/m², or 0% of their mean surface energy. The records give the forms so found, but a film with no such start may have missed as much."], "members": [{"member": "monoclinic (P2₁/c), (001)", "note": "It has left its phase, as it was cut."}, {"member": "polar orthorhombic (Pca2₁), (001)", "note": "It has left its phase, as it was cut. DFT relaxed no start in that phase."}, {"member": "polar orthorhombic (Pca2₁), (010)", "note": "It isn't the lowest form, as even at the crystal's own lattice a film that we count as having left this phase lies 0.31 J/m² lower in r²SCAN+rVV10.", "r²SCAN+rVV10": 2.154, "r²SCAN": 1.909, "PBEsol": 1.761, "LDA": 1.994, "one-shot HSE06": 1.78, "HSE06": 1.776}, {"member": "polar orthorhombic (Pca2₁), (100)", "note": "It has left its phase, as it was cut."}, {"member": "tetragonal (P4₂/nmc), (001)", "note": "It has left its phase, as it was cut."}, {"member": "tetragonal (P4₂/nmc), (110)", "note": "It keeps its phase only while its symmetry is held. It isn't the lowest form, as even at the crystal's own lattice a film that we count as having left this phase lies 0.69 J/m² lower in r²SCAN+rVV10.", "r²SCAN+rVV10": 2.32, "r²SCAN": 2.075, "PBEsol": 1.972, "LDA": 2.222, "one-shot HSE06": 1.943, "HSE06": 1.939, "PBEsol in Quantum ESPRESSO": 1.965}], "agreement": {"margin": 0.02, "all methods": {"on_each_member's_sign": {"agree": 2, "disagree": 0}, "on_each_pair's_order": {"agree": 1, "disagree": 0}}, "r²SCAN against r²SCAN+rVV10": {"on_each_member's_sign": {"agree": 2, "disagree": 0}, "on_each_pair's_order": {"agree": 1, "disagree": 0}, "mean_difference": -0.245, "mean_absolute_difference_as_percent_of_the_mean_size": 11.0, "mean_absolute_difference_in_changes_between_members_as_percent_of_their_mean_size": 0.0}, "PBEsol against r²SCAN+rVV10": {"on_each_member's_sign": {"agree": 2, "disagree": 0}, "on_each_pair's_order": {"agree": 1, "disagree": 0}, "mean_difference": -0.37, "mean_absolute_difference_as_percent_of_the_mean_size": 16.6, "mean_absolute_difference_in_changes_between_members_as_percent_of_their_mean_size": 27.1}, "LDA against r²SCAN+rVV10": {"on_each_member's_sign": {"agree": 2, "disagree": 0}, "on_each_pair's_order": {"agree": 1, "disagree": 0}, "mean_difference": -0.129, "mean_absolute_difference_as_percent_of_the_mean_size": 5.8, "mean_absolute_difference_in_changes_between_members_as_percent_of_their_mean_size": 37.3}, "one-shot HSE06 against r²SCAN+rVV10": {"on_each_member's_sign": {"agree": 2, "disagree": 0}, "on_each_pair's_order": {"agree": 1, "disagree": 0}, "mean_difference": -0.375, "mean_absolute_difference_as_percent_of_the_mean_size": 16.8, "mean_absolute_difference_in_changes_between_members_as_percent_of_their_mean_size": 1.8}, "HSE06 against r²SCAN+rVV10": {"on_each_member's_sign": {"agree": 2, "disagree": 0}, "on_each_pair's_order": {"agree": 1, "disagree": 0}, "mean_difference": -0.379, "mean_absolute_difference_as_percent_of_the_mean_size": 17.0, "mean_absolute_difference_in_changes_between_members_as_percent_of_their_mean_size": 1.8}}}, {"quantity": "the film's energy over the compound's usual crystal, in meV per cation", "methods_and_checks": ["Single points, in VASP unless another code is named, on r²SCAN+rVV10 structures that the learned potential PET-MAD searched, at 0 K with static nuclei. One-shot HSE06 is HSE06's energy and levels on r²SCAN+rVV10's orbitals, without self-consistency. r²SCAN+rVV10's bare surface energies, as means over Wulff shapes, against 17 measured on oxides, nearly all by calorimetry on powders: 28% off on average (our mark is 25%), and 7 are too large in size; the changes between them are 79% off (mark 50%), and 37 of 49 go the right way. This missed our marks. The measurements disagree too: monoclinic ZrO2 has 3.45 J/m² by its heat of solution (Radha et al., 2009), and 1.93 by that of adsorbing water (Drazin and Castro, 2015). r²SCAN+rVV10's shifts of the outer atoms, against 18 from diffraction on TiO2, Al2O3, MgO and ZnO: 64% off on average (our mark is 40%), and 12 are too large in size; 16 of 18 have the right sign. This missed our marks. A search with twice the effort, from another seed, found a lower form, by over 0.02 J/m², in 0 of 40 bare films that keep their phase. The largest gain was 0.00 J/m², or 0% of their mean surface energy. The records give the forms so found, but a film with no such start may have missed as much."], "members": [{"member": "monoclinic (P2₁/c), (001)", "note": "It has left its phase, as it was cut.", "r²SCAN+rVV10": 543.0, "r²SCAN": 448.5, "PBEsol": 420.9, "LDA": 519.5, "one-shot HSE06": 387.5, "HSE06": 387.5}, {"member": "polar orthorhombic (Pca2₁), (001)", "note": "It has left its phase, as it was cut. DFT relaxed no start in that phase.", "r²SCAN+rVV10": 543.1, "r²SCAN": 448.5, "PBEsol": 420.9, "LDA": 519.4, "one-shot HSE06": 387.6, "HSE06": 387.5}, {"member": "polar orthorhombic (Pca2₁), (010)", "note": "It isn't the lowest form, as even at the crystal's own lattice a film that we count as having left this phase lies 0.31 J/m² lower in r²SCAN+rVV10.", "r²SCAN+rVV10": 931.6, "r²SCAN": 846.0, "PBEsol": 785.2, "LDA": 869.8, "one-shot HSE06": 804.0, "HSE06": 802.6}, {"member": "polar orthorhombic (Pca2₁), (100)", "note": "It has left its phase, as it was cut.", "r²SCAN+rVV10": 546.3, "r²SCAN": 451.7, "PBEsol": 424.7, "LDA": 523.5, "one-shot HSE06": 392.3, "HSE06": 392.1}, {"member": "tetragonal (P4₂/nmc), (001)", "note": "It has left its phase, as it was cut.", "r²SCAN+rVV10": 543.0, "r²SCAN": 448.5, "PBEsol": 420.8, "LDA": 519.1, "one-shot HSE06": 389.5, "HSE06": 389.3}, {"member": "tetragonal (P4₂/nmc), (110)", "note": "It keeps its phase only while its symmetry is held. It isn't the lowest form, as even at the crystal's own lattice a film that we count as having left this phase lies 0.69 J/m² lower in r²SCAN+rVV10.", "r²SCAN+rVV10": 1044.1, "r²SCAN": 963.1, "PBEsol": 913.7, "LDA": 993.9, "one-shot HSE06": 921.2, "HSE06": 918.5}], "agreement": {"margin": 4.0, "all methods": {"on_each_member's_sign": {"agree": 6, "disagree": 0}, "on_each_pair's_order": {"agree": 9, "disagree": 0, "too_close_to_tell": 6}}, "r²SCAN against r²SCAN+rVV10": {"on_each_member's_sign": {"agree": 6, "disagree": 0}, "on_each_pair's_order": {"agree": 9, "disagree": 0, "too_close_to_tell": 6}, "mean_difference": -90.8, "mean_absolute_difference_as_percent_of_the_mean_size": 13.1, "mean_absolute_difference_in_changes_between_members_as_percent_of_their_mean_size": 2.6}, "PBEsol against r²SCAN+rVV10": {"on_each_member's_sign": {"agree": 6, "disagree": 0}, "on_each_pair's_order": {"agree": 9, "disagree": 0, "too_close_to_tell": 6}, "mean_difference": -127.0, "mean_absolute_difference_as_percent_of_the_mean_size": 18.4, "mean_absolute_difference_in_changes_between_members_as_percent_of_their_mean_size": 4.1}, "LDA against r²SCAN+rVV10": {"on_each_member's_sign": {"agree": 6, "disagree": 0}, "on_each_pair's_order": {"agree": 9, "disagree": 0, "too_close_to_tell": 6}, "mean_difference": -34.3, "mean_absolute_difference_as_percent_of_the_mean_size": 5.0, "mean_absolute_difference_in_changes_between_members_as_percent_of_their_mean_size": 7.5}, "one-shot HSE06 against r²SCAN+rVV10": {"on_each_member's_sign": {"agree": 6, "disagree": 0}, "on_each_pair's_order": {"agree": 9, "disagree": 0, "too_close_to_tell": 6}, "mean_difference": -145.0, "mean_absolute_difference_as_percent_of_the_mean_size": 20.9, "mean_absolute_difference_in_changes_between_members_as_percent_of_their_mean_size": 6.7}, "HSE06 against r²SCAN+rVV10": {"on_each_member's_sign": {"agree": 6, "disagree": 0}, "on_each_pair's_order": {"agree": 9, "disagree": 0, "too_close_to_tell": 6}, "mean_difference": -146.0, "mean_absolute_difference_as_percent_of_the_mean_size": 21.0, "mean_absolute_difference_in_changes_between_members_as_percent_of_their_mean_size": 6.3}}}, {"quantity": "the film's gap, in eV", "methods_and_checks": ["Single points, in VASP unless another code is named, on r²SCAN+rVV10 structures that the learned potential PET-MAD searched, at 0 K with static nuclei. One-shot HSE06 is HSE06's energy and levels on r²SCAN+rVV10's orbitals, without self-consistency. The crystals' ionisation energies in HSE06, one-shot or self-consistent, against 9 from photoemission on oxides and GaN: 7% off on average (our mark is 10%), and 3 are too large in size; the changes between them are 71% off (mark 50%), and 24 of 27 go the right way. This missed our marks. A search with twice the effort, from another seed, found a lower form, by over 0.02 J/m², in 0 of 40 bare films that keep their phase. The largest gain was 0.00 J/m², or 0% of their mean surface energy. The records give the forms so found, but a film with no such start may have missed as much. One-shot gaps are wider than self-consistent ones by 10% in TiO2, 32% in CeO2, and within 5% of them in our other compounds that had both."], "members": [{"member": "monoclinic (P2₁/c), (001)", "note": "It has left its phase, as it was cut.", "r²SCAN+rVV10": 4.92, "one-shot HSE06": 6.2, "HSE06": 6.08}, {"member": "polar orthorhombic (Pca2₁), (001)", "note": "It has left its phase, as it was cut. DFT relaxed no start in that phase.", "r²SCAN+rVV10": 4.92, "one-shot HSE06": 6.2, "HSE06": 6.08}, {"member": "polar orthorhombic (Pca2₁), (010)", "note": "It isn't the lowest form, as even at the crystal's own lattice a film that we count as having left this phase lies 0.31 J/m² lower in r²SCAN+rVV10.", "r²SCAN+rVV10": 4.12, "one-shot HSE06": 5.28, "HSE06": 5.17}, {"member": "polar orthorhombic (Pca2₁), (100)", "note": "It has left its phase, as it was cut.", "r²SCAN+rVV10": 4.92, "one-shot HSE06": 6.19, "HSE06": 6.07}, {"member": "tetragonal (P4₂/nmc), (001)", "note": "It has left its phase, as it was cut.", "r²SCAN+rVV10": 4.92, "one-shot HSE06": 6.19, "HSE06": 6.08}, {"member": "tetragonal (P4₂/nmc), (110)", "note": "It keeps its phase only while its symmetry is held. It isn't the lowest form, as even at the crystal's own lattice a film that we count as having left this phase lies 0.69 J/m² lower in r²SCAN+rVV10.", "r²SCAN+rVV10": 3.5, "one-shot HSE06": 4.69, "HSE06": 4.58}], "agreement": {"margin": 0.05, "all methods": {"on_each_member's_sign": {"agree": 6, "disagree": 0}, "on_each_pair's_order": {"agree": 9, "disagree": 0, "too_close_to_tell": 6}}, "one-shot HSE06 against r²SCAN+rVV10": {"on_each_member's_sign": {"agree": 6, "disagree": 0}, "on_each_pair's_order": {"agree": 9, "disagree": 0, "too_close_to_tell": 6}, "mean_difference": 1.24, "mean_absolute_difference_as_percent_of_the_mean_size": 27.3, "mean_absolute_difference_in_changes_between_members_as_percent_of_their_mean_size": 9.2}, "HSE06 against r²SCAN+rVV10": {"on_each_member's_sign": {"agree": 6, "disagree": 0}, "on_each_pair's_order": {"agree": 9, "disagree": 0, "too_close_to_tell": 6}, "mean_difference": 1.13, "mean_absolute_difference_as_percent_of_the_mean_size": 24.8, "mean_absolute_difference_in_changes_between_members_as_percent_of_their_mean_size": 8.4}}}, {"quantity": "the crystal's ionisation energy through the film's faces, as their mean, in eV", "methods_and_checks": ["Single points, in VASP unless another code is named, on r²SCAN+rVV10 structures that the learned potential PET-MAD searched, at 0 K with static nuclei. One-shot HSE06 is HSE06's energy and levels on r²SCAN+rVV10's orbitals, without self-consistency. The crystals' ionisation energies in HSE06, one-shot or self-consistent, against 9 from photoemission on oxides and GaN: 7% off on average (our mark is 10%), and 3 are too large in size; the changes between them are 71% off (mark 50%), and 24 of 27 go the right way. This missed our marks. A search with twice the effort, from another seed, found a lower form, by over 0.02 J/m², in 0 of 40 bare films that keep their phase. The largest gain was 0.00 J/m², or 0% of their mean surface energy. The records give the forms so found, but a film with no such start may have missed as much. One-shot gaps are wider than self-consistent ones by 10% in TiO2, 32% in CeO2, and within 5% of them in our other compounds that had both."], "members": [{"member": "monoclinic (P2₁/c), (001)", "note": "It has left its phase, as it was cut."}, {"member": "polar orthorhombic (Pca2₁), (001)", "note": "It has left its phase, as it was cut. DFT relaxed no start in that phase."}, {"member": "polar orthorhombic (Pca2₁), (010)", "note": "It isn't the lowest form, as even at the crystal's own lattice a film that we count as having left this phase lies 0.31 J/m² lower in r²SCAN+rVV10.", "r²SCAN+rVV10": 7.87, "one-shot HSE06": 8.62, "HSE06": 8.64}, {"member": "polar orthorhombic (Pca2₁), (100)", "note": "It has left its phase, as it was cut."}, {"member": "tetragonal (P4₂/nmc), (001)", "note": "It has left its phase, as it was cut."}, {"member": "tetragonal (P4₂/nmc), (110)", "note": "It keeps its phase only while its symmetry is held. It isn't the lowest form, as even at the crystal's own lattice a film that we count as having left this phase lies 0.69 J/m² lower in r²SCAN+rVV10.", "r²SCAN+rVV10": 8.38, "one-shot HSE06": 9.08, "HSE06": 9.11}], "agreement": {"margin": 0.05, "all methods": {"on_each_member's_sign": {"agree": 2, "disagree": 0}, "on_each_pair's_order": {"agree": 1, "disagree": 0}}, "one-shot HSE06 against r²SCAN+rVV10": {"on_each_member's_sign": {"agree": 2, "disagree": 0}, "on_each_pair's_order": {"agree": 1, "disagree": 0}, "mean_difference": 0.725, "mean_absolute_difference_as_percent_of_the_mean_size": 8.9, "mean_absolute_difference_in_changes_between_members_as_percent_of_their_mean_size": 9.8}, "HSE06 against r²SCAN+rVV10": {"on_each_member's_sign": {"agree": 2, "disagree": 0}, "on_each_pair's_order": {"agree": 1, "disagree": 0}, "mean_difference": 0.75, "mean_absolute_difference_as_percent_of_the_mean_size": 9.2, "mean_absolute_difference_in_changes_between_members_as_percent_of_their_mean_size": 7.8}}}, {"quantity": "the mean strain of the free lattice, in per cent", "methods_and_checks": ["Single points, in VASP unless another code is named, on r²SCAN+rVV10 structures that the learned potential PET-MAD searched, at 0 K with static nuclei. One-shot HSE06 is HSE06's energy and levels on r²SCAN+rVV10's orbitals, without self-consistency. It hasn't been checked against measurements. A search with twice the effort, from another seed, found a lower form, by over 0.02 J/m², in 0 of 40 bare films that keep their phase. The largest gain was 0.00 J/m², or 0% of their mean surface energy. The records give the forms so found, but a film with no such start may have missed as much."], "members": [{"member": "monoclinic (P2₁/c), (001)", "note": "It has left its phase, as it was cut.", "r²SCAN+rVV10": -0.94}, {"member": "polar orthorhombic (Pca2₁), (001)", "note": "It has left its phase, as it was cut. DFT relaxed no start in that phase.", "r²SCAN+rVV10": -0.62}, {"member": "polar orthorhombic (Pca2₁), (010)", "note": "It isn't the lowest form, as even at the crystal's own lattice a film that we count as having left this phase lies 0.31 J/m² lower in r²SCAN+rVV10.", "r²SCAN+rVV10": 0.46}, {"member": "polar orthorhombic (Pca2₁), (100)", "note": "It has left its phase, as it was cut.", "r²SCAN+rVV10": 1.2}, {"member": "tetragonal (P4₂/nmc), (001)", "note": "It has left its phase, as it was cut.", "r²SCAN+rVV10": 0.94}, {"member": "tetragonal (P4₂/nmc), (110)", "note": "It keeps its phase only while its symmetry is held. It isn't the lowest form, as even at the crystal's own lattice a film that we count as having left this phase lies 0.69 J/m² lower in r²SCAN+rVV10.", "r²SCAN+rVV10": -1.97}]}, {"quantity": "the vacuum's level beside the polarisation's negative face, over that beside its positive one, in eV", "methods_and_checks": ["Single points, in VASP unless another code is named, on r²SCAN+rVV10 structures that the learned potential PET-MAD searched, at 0 K with static nuclei. One-shot HSE06 is HSE06's energy and levels on r²SCAN+rVV10's orbitals, without self-consistency. It hasn't been checked against measurements. A search with twice the effort, from another seed, found a lower form, by over 0.02 J/m², in 0 of 40 bare films that keep their phase. The largest gain was 0.00 J/m², or 0% of their mean surface energy. The records give the forms so found, but a film with no such start may have missed as much."], "members": [{"member": "polar orthorhombic (Pca2₁), (001)", "note": "It has left its phase, as it was cut. DFT relaxed no start in that phase.", "r²SCAN+rVV10": 0.0, "r²SCAN": 0.0, "PBEsol": 0.0, "LDA": 0.0}, {"member": "polar orthorhombic (Pca2₁), (100)", "note": "It has left its phase, as it was cut.", "r²SCAN+rVV10": 0.0, "r²SCAN": 0.0, "PBEsol": 0.0, "LDA": 0.0}], "agreement": {"margin": 0.05, "all methods": {"on_each_member's_sign": {"agree": 0, "disagree": 0, "too_close_to_tell": 2}, "on_each_pair's_order": {"agree": 0, "disagree": 0, "too_close_to_tell": 1}}, "r²SCAN against r²SCAN+rVV10": {"on_each_member's_sign": {"agree": 0, "disagree": 0, "too_close_to_tell": 2}, "on_each_pair's_order": {"agree": 0, "disagree": 0, "too_close_to_tell": 1}, "mean_difference": 0.0, "mean_absolute_difference_as_percent_of_the_mean_size": null, "mean_absolute_difference_in_changes_between_members_as_percent_of_their_mean_size": null}, "PBEsol against r²SCAN+rVV10": {"on_each_member's_sign": {"agree": 0, "disagree": 0, "too_close_to_tell": 2}, "on_each_pair's_order": {"agree": 0, "disagree": 0, "too_close_to_tell": 1}, "mean_difference": 0.0, "mean_absolute_difference_as_percent_of_the_mean_size": null, "mean_absolute_difference_in_changes_between_members_as_percent_of_their_mean_size": null}, "LDA against r²SCAN+rVV10": {"on_each_member's_sign": {"agree": 0, "disagree": 0, "too_close_to_tell": 2}, "on_each_pair's_order": {"agree": 0, "disagree": 0, "too_close_to_tell": 1}, "mean_difference": 0.0, "mean_absolute_difference_as_percent_of_the_mean_size": null, "mean_absolute_difference_in_changes_between_members_as_percent_of_their_mean_size": null}}}]}